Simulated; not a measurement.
{"formula": "La2Pd4Pt2B", "space_group": "I4/mmm", "property": "surface energy and work function", "of": {"face": "(0 0 1)", "terminations": ["La2Pt2, with Pd4B at 2.14 Å beneath it as cut", "Pd4B, with La2Pt2 at 2.14 Å beneath it as cut"]}, "method": {"name": "r²SCAN on a slab", "program": "dft", "known_error": "In our r²SCAN tests, work functions were 0.2 eV too low on average and up to 0.7 (37 faces of 16 crystals), and five elements' mean surface energies within 21% of measurement; compounds' are untested."}, "notes": ["The surface stress is rough: in our test on one face of a metal, it went from 0.8 to 1.9 N/m with the mesh and the thickness.", "The cut breaks 21.7 La–Pd (3.03 Å), 10.8 Pd–Pt (2.99 Å) and 2.7 Pt–B (2.10 Å) bonds per nm², for the two new faces together.", "The slab's two sides differ, so its energy and stress are their means, and any pair of numbers is in the order of the terminations.", "The slab is bare and stoichiometric. A learned potential (PET-OMat) chose its cut and starting positions, from which r²SCAN relaxed it, with its middle held. A reconstruction may have been missed, and no other thickness was tried.", "The values leave out spin–orbit coupling."], "structure": {"cell": {"a": 6.072, "c": 8.566}, "sites": [["La", "4d", 0, 0.5, 0.25], ["Pd", "8h", 0.2622, 0.2622, 0], ["Pt", "4e", 0, 0, 0.2455], ["B", "2a", 0, 0, 0]], "relaxed_in": "r²SCAN", "starting_structure": "a calculated one from the Alexandria database", "slab": {"atoms": 27, "thickness_A": 12.8, "surface_cell": {"a": 6.07, "b": 6.07, "gamma": 90.0}}}, "values": {"mean_surface_energy_J_per_m2": 1.22, "work_function_eV": [3.17, 4.77], "mean_tensile_surface_stress_averaged_over_directions_N_per_m": 3.0, "outer_atoms_move_out_from_slab_middle_A": [{"Pt": {"least": -0.26, "greatest": -0.09}, "La": 0.21}, {"Pd": -0.07, "B": -0.2}]}, "ground_state": {"method": "r²SCAN", "program": "dft", "energy_above_hull_meV_per_atom": 6, "magnetic_order": "none"}, "run_times": {"this_property": ["The learned potential PET-OMat, first guess at the structure, which DFT may not use (9 atoms): 12 s on 4 vCPUs (AMD EPYC).", "The learned potential PET-OMat, screening and relaxations of candidate slabs, 3 runs (at most 112 atoms): from 25 s (1 face) to 3.0 min (12 faces) on 16 vCPUs (AMD EPYC), summing to 3.9 min.", "r²SCAN relaxation in a fixed cell, 3 runs (27 atoms, 36 k-points, cell with vacuum, 5 steps): 26 to 66 s each on 16 vCPUs, summing to 2.3 min.", "r²SCAN single point, 3 runs (27 atoms, 81 k-points, cell with vacuum): 21 to 84 s each on 16 vCPUs, summing to 2.6 min.", "r²SCAN single point, 3 runs (9 atoms): from 83 s (1,134 k-points) to 92 s (1,296 k-points) on 4 vCPUs (Intel Xeon), summing to 4.4 min.", "Together these used 2.7 vCPU-hours.", "These runs were for 3 cuts of its faces together."]}}